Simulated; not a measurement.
{"formula": "SrCa3Ge2", "space_group": "Pmc2_1", "property": "lattice thermal conductivity", "of": {"temperature_K": 300}, "method": {"name": "the phonons' Boltzmann equation with three-phonon, four-phonon and isotope scattering, and wave-like tunnelling between branches, on forces from r²SCAN", "program": "The DFT code, phono3py 4.13 and FourPhonon 1.3, with our own scripts for the force constants", "known_error": "In our test of r²SCAN near 300 K on 44 crystals that are bonded in three dimensions, it lay typically 13% above single crystals' measured values and 50% above polycrystals', and one in ten was off by a factor of 2."}, "notes": ["Sr and Ca are ordered here on sites with like surroundings, over which a real sample may mix them at random. The conductivity is the ordered model's. Scattering by disorder is left out, so the disordered alloy's may be several times lower, above all where it mixes unlike masses.", "The conductivity is a mean over directions, for the perfect lattice as it is at 0 K, whether or not that survives to this temperature.", "The force constants were fitted to the forces in 118 randomly displaced supercells, with Born charges found by perturbation theory with r²SCAN.", "The strongest bonds set the cubic forces' share, which says little of a loosely held atom.", "The carriers' medians are weighted by the heat that each mode carries, and that of the free path needn't be the product of the other two. These medians follow whichever modes still carry the heat, so more scattering can raise them.", "Branches are counted from the lowest at each wavevector.", "The phonons' mesh has 637 wavevectors, and a listed mode's share of the heat is that of all its equivalent wavevectors together. The modes nearest Γ also stand for the longer waves that the mesh misses, so their shares, and those of the lowest frequencies, depend on the mesh.", "Tunnelling between branches is in the conductivity, and is left out of the shares of the heat and of the medians.", "An element's sites are numbered in the order in which the structure lists them.", "Wavevectors q are in the reciprocal axes of the conventional cell."], "structure": {"cell": {"a": 4.894, "b": 9.051, "c": 7.909}, "sites": [["Sr", "2a", 0, 0.071, 0], ["Ca", "2a", 0, 0.33, 0.3693], ["Ca", "2b", 0.5, 0.1798, 0.6684], ["Ca", "2b", 0.5, 0.4262, 0.0429], ["Ge", "2a", 0, 0.3563, 0.7557], ["Ge", "2b", 0.5, 0.1489, 0.2795]], "relaxed_in": "r²SCAN", "starting_structure": "a calculated one from the Alexandria database"}, "values": {"conductivity_W_per_m_K": 1.3, "conductivity_by_axis_W_per_m_K": {"a": 1.4, "b": 1.2, "c": 1.4}, "isotopically_pure_conductivity_W_per_m_K": 1.3, "conductivity_in_100_nm_grains_W_per_m_K": 1.1, "conductivity_by_axis_within_one_100_nm_grain_W_per_m_K": {"a": 1.1, "b": 1.0, "c": 1.1}, "frequency_below_which_heat_is_carried_in_100_nm_grains_cm-1": {"50%": 52, "90%": 133}, "percent_of_heat_by_the_lowest_three_branches_in_100_nm_grains": 60, "lattice_thermal_diffusivity_mm2_per_s": 0.97, "isochoric_heat_capacity_MJ_per_m3_K": 1.36, "heat_carriers": {"median_free_path_nm": 14, "median_speed_km_per_s": 2.3, "median_lifetime_ps": 5.6, "percent_of_heat_capacity_that_carries_half_the_heat": 1.1}, "frequency_below_which_heat_is_carried_cm-1": {"50%": 44, "90%": 122}, "percent_of_heat_by_frequency_cm-1": {"0 to 20": 10, "20 to 40": 35, "40 to 60": 21, "60 to 80": 11, "80 to 100": 7, "100 to 120": 6, "120 to 140": 4, "140 to 160": 2, "over 160": 4}, "percent_of_heat_by_branch": {"1": 19, "2": 22, "3": 26, "4": 4, "5": 4, "6": 2, "7 to 36": 23}, "modes_that_carry_the_most_heat": [{"branch": 3, "at": "q = (1/13, 0, 0)", "equivalent_wavevectors": 2, "frequency_cm-1": 24, "speed_km_per_s": 4.4, "lifetime_ps": 28, "percent_of_heat": 3.1}, {"branch": 3, "at": "q = (0, 1/7, 0)", "equivalent_wavevectors": 2, "frequency_cm-1": 23, "speed_km_per_s": 4.3, "lifetime_ps": 28, "percent_of_heat": 2.9}, {"branch": 3, "at": "q = (0, 1/7, 1/7)", "equivalent_wavevectors": 4, "frequency_cm-1": 34, "speed_km_per_s": 4.0, "lifetime_ps": 15, "percent_of_heat": 2.6}, {"branch": 3, "at": "q = (1/13, 1/7, 1/7)", "equivalent_wavevectors": 8, "frequency_cm-1": 42, "speed_km_per_s": 4.0, "lifetime_ps": 7.1, "percent_of_heat": 2.2}, {"branch": 3, "at": "q = (0, 0, 1/7)", "equivalent_wavevectors": 2, "frequency_cm-1": 25, "speed_km_per_s": 4.1, "lifetime_ps": 19, "percent_of_heat": 2.2}, {"branch": 3, "at": "q = (1/13, 1/7, 0)", "equivalent_wavevectors": 4, "frequency_cm-1": 33, "speed_km_per_s": 4.2, "lifetime_ps": 11, "percent_of_heat": 1.9}, {"branch": 3, "at": "q = (1/13, 0, 1/7)", "equivalent_wavevectors": 4, "frequency_cm-1": 37, "speed_km_per_s": 4.5, "lifetime_ps": 8.7, "percent_of_heat": 1.9}, {"branch": 2, "at": "q = (0, 1/7, 0)", "equivalent_wavevectors": 2, "frequency_cm-1": 13, "speed_km_per_s": 2.6, "lifetime_ps": 48, "percent_of_heat": 1.8}], "heat_capacity_weighted_anharmonic_linewidth_percent_of_frequency": 2.0, "cubic_forces_at_classical_thermal_displacements_percent_of_harmonic": 17, "four_phonon_percent_of_heat_carrying_phonons_scattering": 11, "tunnelling_percent_of_conductivity": 15}, "ground_state": {"method": "r²SCAN", "program": "dft", "energy_above_hull_meV_per_atom": 6, "magnetic_order": "none"}, "notes_on_the_results": {"notes": ["The conductivity would be 11% higher without four-phonon scattering, and unchanged in the relaxation-time approximation.", "Our own correction for the longest sound waves, which phono3py's mesh samples poorly, gives 11% of the conductivity.", "The grains' walls are taken to scatter every phonon. The conductivity in grains includes 0.20 W/(m K) of tunnelling, which was calculated again with the walls' scattering added to the modes' widths. The values by axis within one grain include tunnelling.", "Tunnelling isn't calculated again for the mean values without four-phonon scattering and with one isotope of each element, but is held at 0.19 W/(m K).", "By the fitted force constants, the lowest optical mode at Γ is 72 cm⁻¹, moving the atoms mostly along a, with 53% of its kinetic energy on Ge (35% on Ge1 and 18% on Ge2), 31% on Sr and 16% on Ca; and the lowest mode of the waves that double the cell, at q = (0, 1/2, 0), is 39 cm⁻¹, moving the atoms mostly along a, with 42% of its kinetic energy on Ge (30% on Ge1 and 12% on Ge2), 38% on Sr and 20% on Ca (14% on Ca2). Under 40 cm⁻¹ the fit can be off by tens of cm⁻¹, and can hide a weak instability. A mode can be low because its atoms are heavy, so these shares needn't show which atom is held most loosely.", "A separate calculation of its harmonic spectrum, by frozen waves, found no imaginary mode at its own wavevectors.", "The remaining notes are on the crystal's structure and ground state.", "At its size, the gap in r²SCAN is typically 20 to 40% too narrow, by our tests, and can be under half the real one."]}, "run_times": {"this_property": ["Drawing of randomly displaced supercells: 1 s on 4 vCPUs (AMD EPYC).", "r²SCAN single point, 122 runs: from 7 s (48 atoms, 4 k-points) to 30 s (60 atoms, 8 k-points) on 16 vCPUs (AMD EPYC), summing to 31 min.", "r²SCAN DFPT permittivity and Born charges with their ground state (12 atoms, 108 k-points, further k-points of its own for the field's response): 61 s on 16 vCPUs (AMD EPYC).", "phono3py and FourPhonon, phonon Boltzmann transport with three-phonon scattering and randomly sampled four-phonon processes, after a fit of force constants to given forces (12 atoms, 637 three-phonon q-points): 3.5 min on 16 vCPUs (AMD EPYC).", "Together these used 9.6 vCPU-hours."]}}